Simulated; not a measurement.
{"formula": "SrGa2NpBr8", "space_group": "P2/m", "property": "refractive index and optical absorption", "method": {"name": "r²SCAN+rVV10 by independent particles, moved to HSE06's gap, without excitons, local fields, phonons or spin–orbit coupling", "program": "dft", "known_error": "We have no test on magnets, and in our tests on 54 other crystals with direct gaps over 1.2 eV, it missed the refractive index measured below the gap by 3% on average."}, "notes": ["In a magnet one shift for all transitions is crude, and those within an ion's own shell, which colour many such crystals, are missing. With Np, spin–orbit coupling could lower the edge by anything from almost nothing to about 1.2 eV, and no value from this spectrum is corrected for that. If p, d or f levels of Np form a band edge, spin–orbit coupling mixes them, which can brighten a weak or forbidden transition, though not one that parity forbids, and can shrink the spread between polarisations. r²SCAN+rVV10 misplaces the f levels of Np, so the transitions from or to them are unreliable.", "Spin–orbit coupling, which is left out, splits a partly filled f shell, and may change the gap and this spectrum markedly.", "The onsets share the error of HSE06's gap. We have no test on such magnets, and in our tests on four magnetic dioxides of actinides HSE06 missed the measured gap by 0.3 eV on average.", "The remaining notes are on the crystal's structure and ground state.", "A partly filled 5f shell has several states in r²SCAN, and a calculation can end in one that is up to 0.1 eV per atom above the lowest, with another gap and another ranking of the magnetic orders.", "The ground state's moments on neptunium are the spins alone, without the orbital moments that spin–orbit coupling brings. The real moments on neptunium, and their order, may be quite different, or they may vanish.", "r²SCAN puts the filled 5f levels of neptunium too high and the empty ones too low, so the real gap may be much wider than r²SCAN's, as it was by 1.5 to 2 eV in our tests of three dioxides. Spin–orbit coupling, which is left out, splits the 5f bands of neptunium, and may change the band gap markedly.", "r²SCAN+rVV10 can choose the wrong magnetic order, or give one to a crystal that really has none."], "caution": "Some of these results are doubtful; see the notes after them.", "values": {"refractive_index_at_long_wavelengths": 2.09, "electronic_permittivity": 4.39, "refractive_index_at_589_nm": 1.93, "refractive_index_at_589_nm_by_polarisation": {"at 43° from a": 1.9, "at 41° from c": 1.96, "along b": 1.96}, "birefringence_at_long_wavelengths": 0.171, "birefringence_at_589_nm": 0.06, "abbe_number": null, "onset_of_direct_absorption_at_1_per_μm_eV": 1.46, "onset_above_band_gap_eV": 0.03, "onset_of_direct_absorption_at_10_per_μm_eV": 1.66, "direct_absorption_at_589_nm_per_μm": 8.5, "efficiency_of_an_ideal_solar_cell_0.5_μm_thick_by_direct_absorption_percent": 29.2}, "structure": {"cell": {"a": 6.795, "b": 8.779, "c": 7.067, "beta": 91.7}, "sites": [["Sr", "1a", 0, 0, 0], ["Ga", "2l", 0.5, 0.2395, 0.5], ["Np", "1b", 0, 0.5, 0], ["Br", "2m", 0.2555, 0, 0.3553], ["Br", "2n", 0.2141, 0.5, 0.3297], ["Br", "4o", 0.2443, 0.2698, 0.8617]], "relaxed_in": "r²SCAN+rVV10", "starting_structure": "a calculated one from the Alexandria database"}, "ground_state": {"method": "r²SCAN+rVV10", "program": "dft", "energy_above_hull_meV_per_atom": 165, "magnetic_order": "antiferromagnetic"}, "notes_on_the_results": {"notes": ["Every transition is moved up by 0.69 eV, which makes the least direct gap 1.45 eV, as in HSE06. That is also its band gap, to within 0.02 eV.", "The transition across r²SCAN+rVV10's least direct gap is weak: its Kane energy 2|p|²/m is 0.04 eV, as a mean over polarisations. The first transition at that point whose mean Kane energy is 1 eV or more lies 2.74 eV higher.", "Some polarisation reaches 1 per μm at 1.45 eV, and at 1.59 eV all of them do, a spread of 0.14 eV. The first polarisation lies at 33° from a and the last at 35° from a, 68° apart.", "Up to 8 eV, the mean ε₂, smoothed by 0.1 eV, has peaks of 2.1 at 1.7 eV, 1.0 at 3.2 eV, 4.3 at 5.3 eV and 5.5 at 6.6 eV.", "Light of 589 nm lies above the direct gap, so the index there is the real part of a complex one, which we haven't tested and which can change fast with the wavelength. The mean index rises by 0.0716 from 656 to 486 nm, for an Abbe number of 12.8, which doesn't count, since the crystal absorbs at or near those wavelengths.", "Sunlight (AM1.5G) offers 31.6 mA/cm² above the band gap of 1.43 eV, of which a film 500 nm thick on a mirror, with no reflection at its front, absorbs 28.1. With only the radiative loss of a perfect absorber with that gap, a film's efficiency would be 29.2%."]}, "run_times": {"this_property": ["HSE06 single point with band energies, 2 runs (24 atoms, 12 k-points, bands at 3 k-points, spin-polarised): 11 to 12 min each on 32 vCPUs (Intel Xeon).", "PBEsol+U single point, 2 runs (24 atoms, 4 k-points, spin-polarised): 17 s to 2.3 min each on 4 vCPUs (AMD EPYC).", "PBEsol+U search for the lowest filling of the orbitals (24 atoms, 4 k-points, spin-polarised, light settings): 4.5 min on 4 vCPUs (AMD EPYC).", "r²SCAN+rVV10 single point with independent-particle optics, 2 runs (24 atoms, 60 k-points, spin-polarised): 1.7 min (1 k-point for the optics, 74 empty bands) and 23 min (177 empty bands, k·p interpolation between the k-points) on 16 vCPUs (AMD EPYC).", "Together these used 19 vCPU-hours."]}}